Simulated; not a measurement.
{"material": "amorphous SiO₂/largely crystalline HfO₂ with an oxide layer of 75% Zr and 25% Sn", "family": "dipole layers between amorphous silica and largely crystalline hafnia", "design": {"dopant": "Zr", "codopant": "Sn", "share": 25}, "added_cations_1e14_per_cm2": {"Sn": 1.81, "Zr": 5.44}, "method": "Learned potentials made this structure. NEP89 quenched the two films, and PET-MAD relaxed them, and then, with every mass set to 25 u, melted the middle of the stack at 5000 K, held it at 3200 K for 4.5 ps, cooled it to 1400 K in 9 ps and then to 100 K, and relaxed it. r²SCAN at 500 eV (PAW, Γ point, dipole correction) then relaxed it for up to 12 steps, towards 0.12 eV/Å. Atoms tagged 0 stayed where the potentials put them, and those tagged 2 moved as one body. The undoped stacks' and crystalline oxides' values were calculated beforehand in the DFT code, with the same PAW files. A threshold shift is the vacuum step of a blank, which is the same stack with a layer of HfO₂, less this stack's.", "check_against_measurements": "This method missed its check: for six elements, differences between mean shifts were 0.32 V off, where 0.25 was allowed and predicting no change gives 0.44. That supports a large change's direction, and not its size. The other quantities are unchecked. No measured shift was compared for Sn. No measured shift was compared for Zr.", "limits": "There is no silicon channel, gate metal or fixed charge, and the layer was put at the interface by hand. The potentials have no explicit long-range electrostatics. PET-MAD's energies favour large dipoles more than r²SCAN's do, so it probably exaggerates differences between layers. The slab's free faces can set its gap. The melt's height is fixed by an assumed volume for each oxide, which the added thickness mostly repeats.", "note": "This is one small glass. Its step scatters from glass to glass by 0.6 to 1.2 V, depending on the layer, so only the mean of many is a prediction. A state's shares are as the DFT code divides it among the atoms, and another division would give other shares.", "zero_of_the_shifts": "The blank only adds HfO₂ to HfO₂, which should shift nothing, yet its vacuum step lies 0.26 ± 0.05 V from that of the stack with no layer, for an unknown cause. So the zero of these shifts is unsure by about that much, and those from the blank were mostly more negative than the measured ones. This layer's mean shift is negative from the blank and positive from the stack with no layer, so the calculation doesn't show which way it moves a threshold.", "threshold_shift_of_all_cells_V": {"mean": -0.15, "standard_error": 0.069, "cells": 124, "mean_from_the_stack_with_no_layer": 0.107}, "left_out_of_the_mean_because": "the gap was under 0.2 eV", "r2SCAN": {"vacuum_step_hafnia_less_silica_eV": -1.771, "slab_gap_eV": 0.019, "highest_filled_state_shares": {"O": 0.91, "Si": 0.01, "Hf": 0.03, "Zr": 0.01, "Sn": 0.04}, "lowest_empty_state_shares": {"O": 0.84, "Si": 0.01, "Hf": 0.02, "Zr": 0.01, "Sn": 0.12}, "threshold_shift_V": 0.178, "largest_force_left_eV_per_angstrom": 0.094, "dopants": {"Sn": {"effective_coordination_number": 4.31, "oxygen_bond_angstrom": 2.096, "share_of_its_oxygens_on_Si": 0.22, "share_of_its_oxygens_on_Hf": 0.89}, "Zr": {"effective_coordination_number": 5.14, "oxygen_bond_angstrom": 2.057, "share_of_its_oxygens_on_Si": 0.42, "share_of_its_oxygens_on_Hf": 0.58}}, "Si_O_Si_bridges": 39, "oxygens_on_one_Si": 18, "O_O_bonds": 0}, "structure_from_the_learned_potentials": {"cell_angstrom": [10.5, 10.5, 29.0], "elements": "O O O Si O O Si O O Si Si Si O O Si Si O Si O Si O Si Si Si O O Si O Si O O O Si Si O O Si O O Si O O Si O O O O O O O O O O Si O Si Si O O Si O O O O O O O O Si O O O O O O O Hf Hf Hf Hf Hf Hf O Hf O Hf O O O O Hf O Hf O O O Hf O O Hf O O O O O O Hf Hf O O O O Hf Hf O O O O O O O O O O Hf O O O O O Hf Hf Hf Hf O Hf O Hf O O O O O Hf O Zr Zr O Zr Zr O Sn O O O O O O O O O Zr O O O O Sn Zr", "tags": "100100001000001110111101111100100010100001000010111100110001100001110101211222212111111212221122221122111111212121212111212221212211222212121221111111111111111111111111", "positions_angstrom": [[0.538, 0.24, 12.543], [1.394, 6.51, 7.415], [8.62, 4.161, 5.157], [0.133, 6.694, 11.22], [8.257, 10.079, 8.697], [5.277, 7.773, 5.629], [3.845, 8.242, 6.197], [9.301, 0.424, 6.596], [4.953, 8.699, 9.809], [4.896, 7.31, 8.908], [1.675, 0.043, 8.783], [8.517, 4.153, 8.285], [9.757, 8.275, 7.329], [2.667, 0.768, 7.746], [8.258, 9.996, 10.306], [7.233, 2.316, 11.101], [6.224, 2.287, 12.324], [6.628, 7.547, 6.483], [4.539, 6.097, 9.869], [10.263, 9.358, 12.298], [3.944, 2.224, 9.835], [8.842, 9.008, 14.987], [4.367, 3.67, 6.2], [5.561, 8.915, 11.29], [9.69, 9.453, 10.765], [9.141, 6.164, 11.669], [8.144, 5.024, 11.139], [0.578, 7.948, 12.177], [2.022, 5.938, 6.032], [6.277, 7.185, 8.05], [7.16, 9.063, 10.973], [3.202, 4.806, 6.066], [3.911, 0.792, 6.735], [8.727, 9.536, 7.246], [6.489, 2.544, 9.644], [3.847, 7.892, 7.801], [3.828, 2.003, 15.93], [3.892, 2.138, 5.777], [4.679, 3.568, 7.789], [0.535, 7.675, 8.135], [0.061, 2.708, 6.326], [8.512, 3.4, 11.382], [7.195, 4.681, 5.828], [7.486, 8.92, 6.415], [1.434, 8.998, 8.379], [0.747, 5.16, 5.315], [7.334, 9.448, 15.429], [3.81, 9.864, 5.954], [0.177, 7.042, 9.622], [8.207, 1.012, 10.927], [8.905, 7.382, 15.111], [1.27, 2.506, 10.768], [7.202, 4.192, 7.366], [10.064, 4.243, 5.977], [6.459, 6.16, 16.644], [1.756, 4.621, 12.88], [5.148, 2.332, 8.718], [7.341, 6.294, 5.766], [0.371, 0.977, 8.582], [2.684, 1.729, 10.765], [2.317, 0.202, 10.239], [2.702, 7.331, 5.443], [9.688, 4.899, 7.428], [8.979, 2.593, 8.402], [5.714, 4.137, 5.35], [1.077, 5.476, 11.664], [3.192, 1.652, 12.301], [8.258, 5.076, 9.537], [9.943, 1.676, 7.45], [3.265, 4.486, 12.381], [5.21, 1.019, 7.731], [5.147, 10.215, 12.141], [10.136, 0.822, 23.843], [6.839, 7.117, 20.249], [8.866, 1.835, 13.602], [1.387, 3.216, 21.827], [3.14, 4.633, 22.308], [1.387, 1.97, 23.415], [8.393, 7.215, 23.418], [5.206, 4.92, 15.594], [6.639, 4.634, 22.307], [8.252, 3.013, 19.635], [6.693, 8.34, 18.181], [8.324, 8.476, 19.602], [1.684, 6.732, 18.818], [0.84, 3.848, 15.908], [3.114, 9.416, 20.108], [8.398, 8.464, 21.835], [4.942, 5.835, 13.996], [1.389, 5.743, 22.028], [10.14, 9.879, 22.321], [1.39, 8.465, 21.834], [10.258, 5.712, 18.68], [10.031, 7.217, 19.993], [10.143, 8.511, 23.797], [3.138, 8.513, 23.791], [8.388, 1.968, 23.413], [3.137, 3.265, 23.783], [1.46, 1.497, 18.064], [6.596, 5.92, 18.664], [10.138, 3.264, 23.788], [4.888, 0.495, 22.024], [10.111, 9.679, 20.242], [6.606, 1.925, 19.376], [6.741, 9.754, 20.291], [7.246, 1.512, 16.538], [3.044, 0.318, 18.511], [1.156, 8.472, 19.769], [4.89, 5.747, 22.02], [4.133, 1.895, 17.544], [6.636, 3.264, 23.779], [4.586, 6.76, 18.957], [3.136, 9.881, 22.317], [4.923, 2.942, 19.559], [3.143, 6.07, 23.836], [6.583, 4.386, 20.18], [8.39, 0.491, 22.028], [10.184, 4.314, 20.192], [1.596, 5.301, 14.379], [3.123, 4.295, 20.11], [3.138, 0.825, 23.839], [4.802, 2.971, 15.039], [1.386, 0.493, 22.03], [4.886, 3.221, 21.824], [6.638, 9.882, 22.316], [9.872, 1.879, 19.301], [6.64, 6.071, 23.835], [3.197, 1.717, 19.953], [8.394, 3.215, 21.826], [8.391, 5.744, 22.024], [8.449, 5.777, 16.079], [3.195, 5.447, 18.413], [4.887, 1.97, 23.409], [4.891, 7.217, 23.414], [10.139, 6.069, 23.84], [10.14, 4.63, 22.312], [4.775, 9.896, 18.046], [1.39, 7.216, 23.419], [9.538, 4.288, 15.128], [6.641, 8.513, 23.788], [1.328, 9.581, 18.088], [4.889, 8.469, 21.832], [6.636, 0.824, 23.837], [8.332, 2.613, 15.283], [9.983, 9.805, 15.836], [5.215, 8.574, 19.64], [4.768, 1.238, 13.285], [0.186, 5.837, 16.646], [1.269, 2.812, 19.624], [6.729, 10.203, 17.14], [6.674, 5.114, 11.688], [1.798, 7.011, 15.558], [5.034, 4.358, 18.098], [0.872, 3.299, 13.309], [1.333, 4.148, 18.071], [5.166, 7.653, 12.166], [3.27, 5.575, 16.418], [2.339, 2.578, 15.704], [9.088, 9.247, 13.391], [8.389, 4.375, 18.131], [8.588, 6.771, 18.068], [10.306, 2.05, 12.204], [7.148, 4.276, 15.248], [4.132, 0.591, 15.166], [8.563, 10.052, 18.14], [10.043, 2.211, 16.405], [10.258, 0.468, 17.502], [4.82, 5.735, 11.96]]}, "structure_after_r2SCAN": {"cell_angstrom": [10.5, 10.5, 29.0], "elements": "O O O Si O O Si O O Si Si Si O O Si Si O Si O Si O Si Si Si O O Si O Si O O O Si Si O O Si O O Si O O Si O O O O O O O O O O Si O Si Si O O Si O O O O O O O O Si O O O O O O O Hf Hf Hf Hf Hf Hf O Hf O Hf O O O O Hf O Hf O O O Hf O O Hf O O O O O O Hf Hf O O O O Hf Hf O O O O O O O O O O Hf O O O O O Hf Hf Hf Hf O Hf O Hf O O O O O Hf O Zr Zr O Zr Zr O Sn O O O O O O O O O Zr O O O O Sn Zr", "tags": "100100001000001110111101111100100010100001000010111100110001100001110101211222212111111212221122221122111111212121212111212221212211222212121221111111111111111111111111", "positions_angstrom": [[0.647, 0.256, 12.46], [1.394, 6.51, 7.415], [8.62, 4.161, 5.157], [0.279, 6.669, 11.196], [8.257, 10.079, 8.697], [5.277, 7.773, 5.629], [3.845, 8.242, 6.197], [9.301, 0.424, 6.596], [4.972, 8.672, 9.845], [4.896, 7.31, 8.908], [1.675, 0.043, 8.783], [8.517, 4.153, 8.285], [9.757, 8.275, 7.329], [2.667, 0.768, 7.746], [8.309, 9.939, 10.289], [7.283, 2.287, 11.032], [6.298, 2.346, 12.278], [6.628, 7.547, 6.483], [4.564, 6.066, 9.849], [10.374, 9.369, 12.22], [4.005, 2.199, 9.872], [9.119, 9.068, 14.927], [4.367, 3.67, 6.2], [5.673, 8.852, 11.286], [9.779, 9.463, 10.706], [9.361, 6.01, 11.705], [8.27, 4.985, 11.131], [0.672, 7.949, 12.146], [2.022, 5.938, 6.032], [6.277, 7.185, 8.05], [7.267, 8.92, 10.936], [3.202, 4.806, 6.066], [3.911, 0.792, 6.735], [8.727, 9.536, 7.246], [6.523, 2.549, 9.607], [3.847, 7.892, 7.801], [4.152, 2.056, 15.874], [3.892, 2.138, 5.777], [4.679, 3.568, 7.789], [0.535, 7.675, 8.135], [0.061, 2.708, 6.326], [8.592, 3.341, 11.301], [7.195, 4.681, 5.828], [7.486, 8.92, 6.415], [1.434, 8.998, 8.379], [0.747, 5.16, 5.315], [7.642, 9.489, 15.48], [3.81, 9.864, 5.954], [0.206, 7.029, 9.621], [8.204, 0.944, 10.94], [9.242, 7.45, 15.032], [1.401, 2.539, 10.776], [7.202, 4.192, 7.366], [10.064, 4.243, 5.977], [6.769, 6.225, 16.49], [1.935, 4.57, 12.759], [5.148, 2.332, 8.718], [7.341, 6.294, 5.766], [0.371, 0.977, 8.582], [2.772, 1.673, 10.788], [2.336, 0.186, 10.236], [2.702, 7.331, 5.443], [9.688, 4.899, 7.428], [8.979, 2.593, 8.402], [5.714, 4.137, 5.35], [1.361, 5.54, 11.587], [3.274, 1.537, 12.32], [8.282, 5.094, 9.538], [9.943, 1.676, 7.45], [3.448, 4.313, 12.291], [5.21, 1.019, 7.731], [5.339, 10.18, 12.125], [10.487, 0.837, 23.702], [7.196, 7.151, 20.102], [8.996, 1.85, 13.569], [1.738, 3.23, 21.686], [3.49, 4.647, 22.167], [1.738, 1.985, 23.274], [8.743, 7.229, 23.277], [5.504, 4.954, 15.504], [6.99, 4.648, 22.166], [8.602, 3.059, 19.503], [6.983, 8.257, 18.107], [8.714, 8.504, 19.507], [2.014, 6.754, 18.685], [1.126, 3.818, 15.858], [3.45, 9.426, 19.967], [8.749, 8.479, 21.694], [4.966, 5.804, 13.902], [1.739, 5.758, 21.886], [10.49, 9.894, 22.18], [1.741, 8.479, 21.693], [10.589, 5.747, 18.562], [10.383, 7.226, 19.878], [10.494, 8.526, 23.656], [3.489, 8.528, 23.65], [8.739, 1.982, 23.272], [3.487, 3.28, 23.642], [1.806, 1.528, 17.949], [6.908, 5.956, 18.502], [10.488, 3.278, 23.647], [5.238, 0.509, 21.883], [10.471, 9.695, 20.087], [6.952, 1.962, 19.239], [7.089, 9.763, 20.121], [7.477, 1.581, 16.47], [3.385, 0.344, 18.399], [1.514, 8.486, 19.64], [5.241, 5.762, 21.878], [4.478, 1.953, 17.478], [6.987, 3.279, 23.638], [4.906, 6.773, 18.875], [3.487, 9.896, 22.176], [5.257, 2.967, 19.414], [3.494, 6.085, 23.695], [6.919, 4.43, 20.01], [8.741, 0.506, 21.887], [10.514, 4.331, 20.041], [1.862, 5.258, 14.268], [3.469, 4.299, 19.952], [3.489, 0.839, 23.698], [5.131, 3.01, 14.993], [1.737, 0.507, 21.889], [5.236, 3.235, 21.683], [6.988, 9.896, 22.175], [10.203, 1.905, 19.159], [6.991, 6.085, 23.694], [3.541, 1.727, 19.84], [8.745, 3.23, 21.685], [8.742, 5.758, 21.883], [8.769, 5.834, 15.959], [3.513, 5.482, 18.307], [5.237, 1.985, 23.268], [5.242, 7.232, 23.273], [10.49, 6.084, 23.699], [10.49, 4.645, 22.171], [5.136, 9.927, 17.974], [1.741, 7.23, 23.278], [9.837, 4.316, 15.066], [6.992, 8.527, 23.647], [1.683, 9.594, 17.941], [5.24, 8.484, 21.691], [6.986, 0.839, 23.696], [8.58, 2.684, 15.236], [10.315, 9.855, 15.708], [5.506, 8.588, 19.56], [4.925, 1.217, 13.222], [0.538, 5.897, 16.512], [1.609, 2.834, 19.518], [7.07, 10.305, 17.176], [6.824, 5.137, 11.731], [2.084, 6.931, 15.424], [5.353, 4.41, 17.9], [0.978, 3.314, 13.187], [1.65, 4.175, 17.943], [5.212, 7.597, 12.156], [3.548, 5.671, 16.307], [2.672, 2.64, 15.615], [9.198, 9.315, 13.319], [8.733, 4.392, 17.952], [8.924, 6.797, 17.935], [10.36, 2.029, 12.129], [7.43, 4.36, 15.088], [4.4, 0.623, 15.148], [8.921, 10.057, 18.043], [10.337, 2.205, 16.294], [10.617, 0.483, 17.404], [4.937, 5.664, 11.847]]}, "run_times": ["melt and quench of 2 cells with the learned potential PET-MAD, 64 runs (168 atoms): 4,384 to 7,392 s each on 4 vCPUs (AMD EPYC).", "r²SCAN relaxation, 128 runs (168 atoms): 112 to 1,447 s each on 16 vCPUs (AMD EPYC, Intel Xeon).", "HSE06 single point, 4 runs (168 atoms): 461 to 690 s each on 16 vCPUs (AMD EPYC, Intel Xeon)."]}